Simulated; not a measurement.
{"formula": "RaPb2BrF5", "space_group": "P4/nmm", "property": "relaxed structure and formation energy", "method": {"name": "r²SCAN", "program": "dft", "known_error": "On oxides and halides in our tests, it missed measured formation enthalpies by 0.07 eV per atom and volumes by 1% on average."}, "notes": ["A learned potential took the relaxation's first steps, and DFT finished it. No distortion of lower symmetry was looked for, except any that an order of spins or orbitals brings, so the crystal may be unstable against one.", "The values with spin–orbit coupling rest on a further run, with no atom moved. All the others leave it out. In our tests on four compounds of Pb, formation energies lay 0.12 eV per atom below measured enthalpies on average without the coupling, and 0.03 below with it.", "The hull is built from a list of measured and predicted phases of these elements, in the same method. Most of those were relaxed by a learned potential and then loosely by DFT, which in a few left the potential's cell as it was.", "Without spin–orbit coupling, which lowers free atoms of Tl, Pb, Bi and Po, the cohesive energy is too high.", "A label such as Pb1 counts that element's sites, in the structure's order.", "The formation energy is relative to bcc Ra, fcc Pb, solid Br₂ and F₂ molecules.", "Our list of phases has no other structure of this formula, so none was compared.", "Nearly all the compounds of Ra from which the hull is built are copies of like elements' compounds, so a missing competing phase is likelier than usual.", "Radium has no stable isotope, so this crystal is radioactive.", "Without spin–orbit coupling, the gap in r²SCAN of a halide of Tl or Pb is typically about 10% too narrow.", "With spin–orbit coupling a gap in r²SCAN is usually too narrow, so it needn't be nearer the real one than the gap without."], "structure": {"origin_choice": 2, "cell": {"a": 5.995, "c": 9.881}, "sites": [["Ra", "2a", 0.75, 0.25, 0], ["Pb", "2c", 0.25, 0.25, 0.2779], ["Pb", "2c", 0.25, 0.25, 0.6758], ["Br", "2b", 0.75, 0.25, 0.5], ["F", "2c", 0.25, 0.25, 0.0431], ["F", "8j", 0.0159, 0.0159, 0.8073]], "relaxed_in": "r²SCAN", "before_relaxation": {"source": "a guess, made by putting other elements into another crystal's structure, with its cell estimated from like compounds, by learned potentials and a fit to DFT's volumes", "space_group": "P4/nmm", "origin_choice": 2, "cell": {"a": 5.955, "c": 10.129}, "sites": [["Ra", "2a", 0.75, 0.25, 0], ["Pb", "2c", 0.25, 0.25, 0.2832], ["Pb", "2c", 0.25, 0.25, 0.6757], ["Br", "2b", 0.75, 0.25, 0.5], ["F", "2c", 0.25, 0.25, 0.0424], ["F", "8j", 0.015, 0.015, 0.8069]]}}, "values": {"formation_energy_eV_per_atom": -2.872, "energy_above_hull_meV_per_atom": 0, "cohesive_energy_eV_per_atom": 4.3, "band_gap_eV": 3.72, "gap_is_direct": false, "least_direct_gap_eV": 3.87, "density_g_per_cm3": 7.63, "volume_Å3_per_atom": 19.73, "magnetic_order": "none", "formation_energy_with_spin_orbit_eV_per_atom": -2.792, "band_gap_with_spin_orbit_eV": 3.37, "least_direct_gap_with_spin_orbit_eV": 3.51, "dimensions_of_bonding": 3, "is_polar": false, "nearest_neighbours_Å": {"Pb–F": 2.32, "Ra–F": 2.85, "Pb–Br": 3.46}, "neighbours": {"Ra": "12 F (8 at 2.85 and 4 at 3.03 Å) [distorted RaF₁₂ cuboctahedron]", "Pb1": "5 F (1 at 2.32 and 4 at 2.41 Å) and 4 Br at 3.71 Å", "Pb2": "4 F at 2.37 Å and 4 Br at 3.46 Å", "Br": "8 Pb (4 at 3.46 and 4 at 3.71 Å)", "F1": "1 Pb at 2.32 Å and 4 Ra at 3.03 Å", "F2": "2 Pb at 2.37 and 2.41 Å (126° apart) and 2 Ra at 2.85 Å"}, "shortest_distances_of_other_pairs_Å": {"Pb–Pb": 3.93}, "lowest_mixture_of_other_formulas": [{"formula": "Pb7Br2F12", "space_group": "P-6", "share_of_atoms": 0.667, "formation_energy_eV_per_atom": -2.366, "structure_is_from": "the Materials Project"}, {"formula": "RaF2", "space_group": "Fm-3m", "share_of_atoms": 0.191, "formation_energy_eV_per_atom": -4.072}, {"formula": "RaBrF", "space_group": "P4/nmm", "share_of_atoms": 0.143, "formation_energy_eV_per_atom": -3.367, "structure_is_by_analogy": true}], "energy_above_that_mixture_meV_per_atom": -38}, "notes_on_the_results": {"notes": ["Through its 12 F, Ra shares faces with 4 Ra and 4 Pb, edges with 4 Pb, and corners with 4 Ra. Through its 4 Br and 5 F, Pb1 shares faces with 4 Ra and 5 Pb, edges with 4 Pb, and corners with 8 Pb. Through its 4 Br and 4 F, Pb2 shares faces with 5 Pb, edges with 4 Ra and 4 Pb, and corners with 8 Pb.", "The relaxed crystal is itself among the listed phases, one built by analogy with a form of BaPb₂BrF₅.", "No moments survive from a start with parallel spins.", "The band gap is indirect, from A to Γ. The least direct gap lies at Γ."]}, "run_times": {"relaxation_and_ground_state": ["The learned potential PET-MAD, first guess at the structure, which DFT may not use (18 atoms): 12 s on 4 vCPUs (AMD EPYC).", "r²SCAN single point, 2 runs (18 atoms): 14 s (16 k-points) and 63 s (36 k-points, spin-polarised) on 4 vCPUs (Intel Xeon).", "r²SCAN relaxation (18 atoms, 36 k-points, 11 steps): 3.3 min on 4 vCPUs (Intel Xeon).", "r²SCAN relaxation (18 atoms, 128 k-points, 2 steps): 38 s on 16 vCPUs (Intel Xeon).", "r²SCAN single point with band energies (18 atoms, 36 k-points, bands at 42 k-points): 15 s on 16 vCPUs (Intel Xeon).", "r²SCAN single point with band energies (18 atoms, 36 k-points, bands at 6 k-points): 23 s on 4 vCPUs (Intel Xeon).", "r²SCAN+SOC single point with band energies, 2 runs (18 atoms, 16 k-points): 77 s (bands at 12 k-points) and 6.9 min (with a search for the band edges over many further k-points) on 16 vCPUs (Intel Xeon).", "Together these used 2.8 vCPU-hours."]}}